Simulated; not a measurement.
{"material": "Ru(0001) on Pd₂Si(11−21) (Fe₂P structure)", "family": "metal films on silicides and a germanide", "design": {"metal": "Ru(0001)", "substrate": "Pd2Si(11-21)"}, "interface": "Ru(0001) on Pd₂Si(11−21) (Fe₂P structure)", "metal_structure": "hcp", "model": "A clean film on a clean face, at 0 K. It is strained to a common cell with at least six of its atoms to a layer, and never to a smaller one or a multiple of that, even where the two lattices match, so it usually meets the face at many different sites. The work of adhesion is the work to part them, or twice the metal's surface energy if that is less. The contact angle follows from it by the Young–Dupré equation.", "method": "r²SCAN+rVV10 with PAW at 450 eV, in the DFT code. The learned potential PET-MAD searched for the face's reconstruction and the film's placing, and DFT relaxed the lowest that it found, with the ceramic's lower half held and the film's outer layers rigid. There is no dipole correction. Each material's crystal and surface energy, and an insulator's band edges, were calculated once beforehand, and aren't among this design's timed runs.", "check_against_measurements": {"summary": "No measurement of wetting was found for these crystals, so the values are unchecked. On insulating oxides and halides, the same method's changes were 0.73 J/m² off, against 0.84 for predicting none.", "properties": {}}, "known_limit": "The work to part is the strained film's, while the metal's surface energy is the unstrained one. The contact angle, the cap on the work of adhesion and any interface energy therefore mix the two, and may be biased where the strain changes the film's area by over 5%, as it does in this cell. The size of that bias wasn't calculated.", "work_of_adhesion_J_per_m2": 4.25, "work_to_part_J_per_m2": 4.25, "work_to_part_before_sides_relax_J_per_m2": 4.64, "work_to_part_by_PET_MAD_J_per_m2": 3.46, "given_back_as_sides_relax_J_per_m2": {"film": 0.07, "ceramic": 0.31}, "contact_angle_degrees": 72, "metal_surface_energy_J_per_m2": 3.24, "ceramic_surface_energy_mean_of_both_faces_J_per_m2": 1.76, "first_layer_above_highest_ceramic_atom_angstrom": 1.92, "first_layer_to_nearest_ceramic_atom": {"Ru–Si": {"least_angstrom": 2.38, "mean_angstrom": 2.58, "film_atoms": 8, "film_atoms_near_the_least": 6, "near_means_within_angstrom": 0.35}, "Ru–Pd": {"least_angstrom": 2.72, "mean_angstrom": 2.79, "film_atoms": 8, "film_atoms_near_the_least": 8, "near_means_within_angstrom": 0.35}}, "in_the_top_angstrom_of_a_cell_of_the_bare_face": "3 Si and 6 Pd", "area_angstrom2": 53.1, "film_principal_strains": [0.0377, 0.0167], "angle_as_laid_between_film_shortest_in_plane_bond_and_face_shortest_repeat_degrees": 19.2, "k_mesh": [4, 4, 1], "crystals": ["Pd₂Si is indexed in P-62m, with a = 6.460 Å, c = 3.479 Å, as DFT relaxed it. It started from the Crystallography Open Database's entry 9017376, which PET-MAD relaxed first."], "structure_relaxed_by_PET_MAD": {"cell_angstrom": [[-1.195, 7.239, 0.0], [-7.337, 0.0, 0.0], [0.0, 0.0, 27.398]], "elements": ["Si", "Pd", "Pd", "Pd", "Pd", "Pd", "Pd", "Si", "Si", "Si", "Pd", "Pd", "Pd", "Pd", "Pd", "Pd", "Si", "Si", "Si", "Pd", "Pd", "Pd", "Pd", "Pd", "Pd", "Si", "Si", "Si", "Pd", "Pd", "Pd", "Pd", "Pd", "Pd", "Si", "Si", "Ru", "Ru", "Ru", "Ru", "Ru", "Ru", "Ru", "Ru", "Ru", "Ru", "Ru", "Ru", "Ru", "Ru", "Ru", "Ru", "Ru", "Ru", "Ru", "Ru", "Ru", "Ru", "Ru", "Ru", "Ru", "Ru", "Ru", "Ru", "Ru", "Ru", "Ru", "Ru"], "positions_angstrom": [[-2.716, 5.429, 5.525], [-1.208, 7.215, 5.5], [-5.595, 2.074, 5.972], [-5.034, 4.941, 5.963], [-2.824, 3.063, 5.966], [-2.591, 0.247, 6.527], [-7.85, 4.726, 6.533], [-0.731, 2.037, 6.469], [-6.381, 6.849, 6.421], [-4.485, 3.353, 7.716], [-2.925, 5.198, 7.933], [-7.305, 0.107, 8.315], [-6.812, 2.895, 8.343], [-4.584, 0.98, 8.31], [-2.254, 2.586, 8.727], [-5.613, 5.437, 8.727], [-3.669, 7.206, 8.978], [-0.825, 4.793, 8.978], [-6.196, 1.341, 10.149], [-4.587, 3.229, 10.21], [-2.828, 5.368, 10.699], [-1.175, 0.903, 10.736], [-7.481, 6.228, 10.726], [-7.274, 3.443, 11.113], [-3.961, 0.594, 11.09], [-5.24, 5.303, 11.266], [-2.426, 2.976, 11.249], [-1.577, 6.823, 13.595], [-6.31, 1.218, 12.626], [-4.465, 3.424, 13.078], [-3.885, 6.278, 13.157], [-1.727, 4.454, 13.146], [-6.562, 5.702, 13.268], [-1.875, 1.72, 13.26], [-6.988, 3.266, 13.676], [-4.187, 0.899, 13.674], [-1.578, 0.352, 15.596], [-3.636, 2.246, 15.561], [-6.299, 1.266, 15.456], [-3.228, 4.881, 15.566], [-5.765, 4.053, 15.562], [-1.117, 3.072, 15.597], [-5.358, 6.67, 15.6], [-7.966, 5.772, 15.598], [-0.496, 1.574, 17.626], [-2.658, 3.418, 17.684], [-5.26, 2.481, 17.603], [-2.194, 6.097, 17.646], [-4.76, 5.201, 17.685], [-7.376, 4.286, 17.656], [-3.134, 0.689, 17.656], [-6.932, 7.036, 17.628], [-1.548, 0.372, 19.77], [-3.682, 2.182, 19.77], [-6.284, 1.277, 19.77], [-3.212, 4.897, 19.77], [-5.814, 3.992, 19.77], [-1.079, 3.087, 19.77], [-5.345, 6.707, 19.77], [-7.948, 5.802, 19.77], [-0.525, 1.579, 21.898], [-2.658, 3.389, 21.898], [-5.26, 2.484, 21.898], [-2.189, 6.104, 21.898], [-4.791, 5.199, 21.898], [-7.393, 4.294, 21.898], [-3.127, 0.674, 21.898], [-6.924, 7.008, 21.898]]}, "structure_relaxed_by_DFT": {"cell_angstrom": [[-1.195, 7.239, 0.0], [-7.337, 0.0, 0.0], [0.0, 0.0, 27.398]], "elements": ["Si", "Pd", "Pd", "Pd", "Pd", "Pd", "Pd", "Si", "Si", "Si", "Pd", "Pd", "Pd", "Pd", "Pd", "Pd", "Si", "Si", "Si", "Pd", "Pd", "Pd", "Pd", "Pd", "Pd", "Si", "Si", "Si", "Pd", "Pd", "Pd", "Pd", "Pd", "Pd", "Si", "Si", "Ru", "Ru", "Ru", "Ru", "Ru", "Ru", "Ru", "Ru", "Ru", "Ru", "Ru", "Ru", "Ru", "Ru", "Ru", "Ru", "Ru", "Ru", "Ru", "Ru", "Ru", "Ru", "Ru", "Ru", "Ru", "Ru", "Ru", "Ru", "Ru", "Ru", "Ru", "Ru"], "positions_angstrom": [[-2.716, 5.429, 5.525], [-1.208, 7.215, 5.5], [-5.595, 2.074, 5.972], [-5.034, 4.941, 5.963], [-2.824, 3.063, 5.966], [-2.591, 0.247, 6.527], [-7.85, 4.726, 6.533], [-0.731, 2.037, 6.469], [-6.381, 6.849, 6.421], [-4.485, 3.353, 7.716], [-2.925, 5.198, 7.933], [-7.305, 0.107, 8.315], [-6.812, 2.895, 8.343], [-4.584, 0.98, 8.31], [-2.254, 2.586, 8.727], [-5.613, 5.437, 8.727], [-3.669, 7.206, 8.978], [-0.825, 4.793, 8.978], [-6.2, 1.337, 10.127], [-4.596, 3.215, 10.197], [-2.83, 5.364, 10.703], [-1.171, 0.899, 10.721], [-7.491, 6.232, 10.712], [-7.292, 3.451, 11.096], [-3.952, 0.566, 11.068], [-5.239, 5.288, 11.239], [-2.444, 2.973, 11.229], [-1.568, 6.829, 13.506], [-6.291, 1.239, 12.572], [-4.439, 3.442, 13.05], [-3.875, 6.29, 13.131], [-1.711, 4.462, 13.12], [-6.547, 5.737, 13.219], [-1.834, 1.734, 13.217], [-6.977, 3.292, 13.582], [-4.156, 0.91, 13.574], [-1.579, 0.327, 15.527], [-3.638, 2.215, 15.497], [-6.3, 1.256, 15.432], [-3.234, 4.864, 15.487], [-5.784, 4.038, 15.499], [-1.112, 3.064, 15.527], [-5.359, 6.667, 15.528], [-7.983, 5.762, 15.526], [-0.513, 1.566, 17.548], [-2.658, 3.397, 17.588], [-5.267, 2.472, 17.535], [-2.198, 6.089, 17.563], [-4.778, 5.199, 17.588], [-7.382, 4.289, 17.571], [-3.132, 0.682, 17.571], [-6.935, 7.016, 17.549], [-1.55, 0.368, 19.633], [-3.683, 2.178, 19.633], [-6.285, 1.273, 19.633], [-3.214, 4.893, 19.633], [-5.816, 3.988, 19.633], [-1.081, 3.083, 19.633], [-5.347, 6.703, 19.633], [-7.949, 5.798, 19.633], [-0.526, 1.575, 21.761], [-2.659, 3.385, 21.761], [-5.261, 2.48, 21.761], [-2.19, 6.1, 21.761], [-4.792, 5.195, 21.761], [-7.394, 4.29, 21.761], [-3.128, 0.67, 21.761], [-6.925, 7.005, 21.761]]}, "notes_on_the_results": {"warnings": ["The ceramic itself would cleave for less than the work of adhesion, at 3.51 J/m²."]}, "run_times": ["search of a film's placings with PET-MAD (68 atoms): 52 s on 16 vCPUs (AMD EPYC).", "r²SCAN+rVV10 relaxation of a slab, 5 runs (32 to 68 atoms): 23 to 243 s each on 16 vCPUs (AMD EPYC, Intel Xeon)."]}